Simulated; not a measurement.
{"formula": "Sr3TeO6", "space_group": "P2_1/c", "property": "band gap", "method": {"name": "HSE06, without phonons or spin–orbit coupling, but for the values that name the coupling", "program": "dft"}, "notes": ["The change that spin–orbit coupling makes to the gap is from HSE06 made self-consistent with it.", "Coordinates of k are in the reciprocal axes of the conventional cell."], "caution": "The crystal's structure or ground state is in some doubt; see the notes after the results.", "structure": {"cell": {"a": 5.866, "b": 6.054, "c": 10.222, "beta": 124.85}, "sites": [["Sr", "2a", 0, 0, 0], ["Sr", "4e", 0.2605, 0.047, 0.7476], ["Te", "2d", 0.5, 0, 0.5], ["O", "4e", 0.185, 0.0423, 0.2816], ["O", "4e", 0.2768, 0.6779, 0.0433], ["O", "4e", 0.3895, 0.2374, 0.0602]], "relaxed_in": "r²SCAN", "starting_structure": "a calculated one from the Materials Project"}, "values": {"band_gap_eV": 5.15, "gap_type": "indirect", "valence_top_at": "zone-boundary point k = (0, 0.5, 0.5)", "conduction_bottom_at": "Γ", "least_direct_gap_eV": 5.33, "least_direct_gap_at": "Γ", "band_gap_with_spin_orbit_eV": 5.15, "least_direct_gap_with_spin_orbit_eV": 5.34}, "ground_state": {"method": "r²SCAN", "program": "dft", "energy_above_hull_meV_per_atom": 6, "band_gap_eV": 4.08, "band_gap_with_spin_orbit_eV": 4.08, "magnetic_order": "none"}, "notes_on_the_results": {"notes": ["The remaining notes are on the crystal's structure and ground state.", "The crystal lies 6 meV per atom above another structure of this formula, a measured one (COD 8104520) in space group P-1."], "on_the_method": {"known_error": "In our tests on crystals other than halides to which it gave 4 to 6 eV, HSE06 missed 14 measured band gaps by 0.4 eV on average, nearly always too narrow, and 28 edges of absorption by as much, either way."}}, "run_times": {"this_property": ["HSE06 single point with band energies, 2 runs (20 atoms): 15 s (18 k-points, bands at 1 k-point) and 22 s (24 k-points, bands at 5 k-points) on 16 vCPUs (AMD EPYC).", "HSE06+SOC single point with band energies (20 atoms, 18 k-points, bands at 1 k-point): 56 s on 32 vCPUs (AMD EPYC).", "Together these used 40 vCPU-minutes."]}}